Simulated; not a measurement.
{"formula": "ZnInAlTe2Se2", "space_group": "P1", "property": "effective masses", "method": {"name": "r²SCAN+rVV10 without spin–orbit coupling or phonons, as the bare bands' conductivity masses, averaged over each edge's carriers at 300 K", "program": "The DFT code and BoltzTraP2 26.3.1", "known_error": "In our tests against HSE06 with spin–orbit coupling, r²SCAN's mean masses were 8% off for the electrons of 12 semiconductors and 13% off for the holes of nine, which were mostly too light."}, "notes": ["A carrier's mass is the harmonic mean over directions.", "The distance to the next band is the least at one k-point, among the states within 0.1 eV of the edge.", "Spin–orbit coupling on its heavy atoms can change the masses markedly.", "The remaining notes are on the crystal's structure and ground state.", "The gap in r²SCAN+rVV10 is typically 20 to 30% too narrow, by our tests.", "With spin–orbit coupling a gap in r²SCAN+rVV10 is usually too narrow, so it needn't be nearer the real one than the gap without."], "structure": {"cell": {"a": 5.735, "b": 5.843, "c": 7.154, "alpha": 112.98, "beta": 113.24, "gamma": 90.08}, "sites": [["Zn", "1a", 0, 0, 0], ["In", "1a", 0.2698, 0.7639, 0.4976], ["Al", "1a", 0.4985, 0.5338, 0.9952], ["Te", "1a", 0.0924, 0.167, 0.7368], ["Te", "1a", 0.8464, 0.37, 0.2586], ["Se", "1a", 0.3969, 0.8993, 0.2369], ["Se", "1a", 0.6493, 0.6235, 0.7569]], "relaxed_in": "r²SCAN+rVV10", "starting_structure": "a calculated one from the Open Quantum Materials Database"}, "values": {"electron_mass_mₑ": 0.27, "electron_masses_by_direction_mₑ": {"at 10° from [1−11]": 0.22, "at 8° from a": 0.26, "at 19° from [011]": 0.37}, "electron_density_of_states_mass_mₑ": 0.28, "effective_density_of_conduction_states_at_300_K_per_cm3": 3.7e+18, "conduction_bottom_at": "Γ", "distance_to_the_next_conduction_band_eV": 0.61, "hole_mass_mₑ": 0.44, "hole_masses_by_direction_mₑ": {"at 14° from [1−11]": 0.18, "at 9° from a": 0.89, "at 18° from the normal to the ac plane": 3.9}, "hole_density_of_states_mass_mₑ": 0.83, "effective_density_of_valence_states_at_300_K_per_cm3": 1.9e+19, "valence_top_at": "Γ", "distance_to_the_next_valence_band_eV": 0.19}, "ground_state": {"method": "r²SCAN+rVV10", "program": "dft", "energy_above_hull_meV_per_atom": 53, "magnetic_order": "none"}, "run_times": {"this_property": ["r²SCAN+rVV10 single point with band energies, 5 runs (7 atoms, 4×4×4 k-mesh): from 10 s to 25 s (both of those: bands at 320 k-points) on 16 vCPUs (AMD EPYC), summing to 78 s.", "BoltzTraP2, band interpolation and Boltzmann transport (7 atoms, 4 bands, 675 irreducible k-points): 9 s on 4 vCPUs (Intel Xeon).", "Together these used 21 vCPU-minutes."]}}